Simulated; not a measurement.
{"film": "amorphous Ga–Zn oxide (Ga:Zn = 1:1)", "defect": "one H in an oxygen vacancy", "method": "Plane-wave PAW DFT in VASP 6.6.1, with the potentials In_d, Ga_d_GW, Zn, O and H, at 450 eV, in a periodic amorphous cell of about 72 metal atoms, made self-consistent at the one k-point (¼, ¼, ¼). Each run begins with a rough one in PBEsol, which in a charged cell gives a BRMIX warning, as it starts from neutral atoms. Every run is a single point at a structure that r²SCAN relaxed in our DFT code, in a cell that a learned potential had quenched. A defect's structure is a minimum from a search about one site. It needn't be the lowest there, nor its charge the stable one. The cell has one defect for about 100 O, and a uniform background cancels any charge. Its O are matched to the perfect film's by the least movement, which also names any vacant site, and a distance from the defect is from the nearest of that site and its H. r²SCAN and LAK are meta-GGAs, and HSE06 is a screened hybrid. A hyperfine coupling, as ESR or ENDOR sees it, is between the cell's one unpaired electron and a nucleus, with the atoms at rest, scalar relativity and no spin–orbit coupling. It has an isotropic (Fermi contact) part and a dipolar one, and its principal values include both. The core's polarisation is included for O, and left out for the metals. The nuclear g-factors are 5.586 for ¹H, −0.758 for ¹⁷O, 1.231 for ¹¹⁵In, 1.344 for ⁶⁹Ga and 0.350 for ⁶⁷Zn, from PySCF's table. An atom's spin is that within its own sphere, so the atoms' spins add up to less than one, and H's small sphere holds only about 37% of a neutral H atom's. The spread is the share of the atoms over which the spin lies, by the participation ratio of their spins' sizes. The pattern's standard deviation is that in field of all the ESR lines together, resolved splittings included, from the couplings of all the cell's In, Ga and H, taken as those isotopes, over all directions, at a g of 2 and in a much greater field. It isn't one line's width, and where one nucleus gives most of it, ESR may see separate lines. In, Ga and Zn count as bonded to O within 2.65, 2.35 and 2.5 Å, and to H within 2.45, 2.2 and 2.25, and H to O within 1.3.", "film's_making": "The film is modelled by 8 cubic, periodic and stoichiometric cells of 162 atoms, with no surface and no hydrogen of their own. A learned potential cooled each from a melt, at 10 K/ps from 1,900 to 700 K, at no pressure. r²SCAN relaxed the cells to zero pressure, though a cube keeps a shear stress of about 1 GPa, and aged them: it put a vacancy (neutral, and +2) or a proton at each O, or a hydride beside each metal atom, relaxed, undid that and relaxed again, and kept any form that was over 0.04 eV lower with no O–O or metal–metal bond. A wider search can still find lower ones. A sputtered or ALD film isn't made so, and its structure may differ.", "known_errors": "Such a form is almost never the stable one, and many sites have none. Of about 2,100, 99% lay over the mean of the two neighbouring charges in HSE06, and a neutral H atom by 1.7 to 3.2 eV. In eight small radicals in r²SCAN, each element's largest principal values were on average within 3% of those of PySCF with all electrons. In another, whose spin lies in a p orbital of O, r²SCAN's isotropic part there was 50% too large, and HSE06's 4%. At a Zn with spin in its d shell, the core's term that is left out can exceed the isotropic coupling. In six defects' cells in r²SCAN, four k-points moved the largest isotropic coupling by at most 3%, though in three the gap closed, so a larger cell, which wasn't tried, might not hold the electron so. LAK's and HSE06's values are at r²SCAN's structure, and would differ at their own. No second code has repeated a film.", "lab_check": "Against the largest principal values at ten nuclei, of interstitial Zn in ZnSe, H in CaF₂, muonium in MgO and the radicals ZnH, GaO and InO, HSE06's median miss was 5%, with eight within 30%, which passes our bars of 15% and three quarters. r²SCAN's was 5%, and LAK's 6%. But the only Ga and In among them, in GaO and InO, were 46 and 68% too small in HSE06, 30 and 44% in r²SCAN, and 10 and 12% in LAK. We found no measured coupling of a vacancy, or in a film.", "series": "Hyperfine couplings: single H atoms in oxygen vacancies in amorphous Ga–Zn oxide (Ga:Zn = 1:1)", "cell": {"name": "cell 1, site 151", "atoms_with_no_defect": "Ga36 Zn36 O90", "side_Å": 12.61, "film's_density_g/cm³": 5.17}, "charge": "0", "hydrogen_is": "H on metal", "metals_about_the_vacant_site_in_the_perfect_film": "Ga2Zn2", "atoms_within_4_Å_of_the_defect_or_described_below,_by_their_numbers_in_this_cell,_xyz_in_Å": "the vacant site: 1.04 0.45 -0.77; H 161: 0.00 0.00 0.00; Ga 15: 0.73 -1.10 -1.12; Ga 29: 0.11 1.67 -1.57; Zn 45: 0.05 1.30 1.30; Zn 56: 2.78 1.17 -1.79; O 132: 1.94 -1.80 0.09; O 77: -0.32 2.61 -0.08; O 119: -0.75 -2.08 -1.62; O 151: 0.91 -0.84 2.47; O 107: -1.32 0.84 -2.33; O 145: 1.40 2.54 -2.66; O 130: 2.04 1.55 1.67; Zn 59: 2.61 -0.52 1.52; O 113: 1.44 -1.74 -2.75; O 134: -3.07 0.15 0.44; Ga 27: -2.87 0.34 -1.42; O 106: 3.87 2.10 -0.64; O 157: -0.90 1.14 2.96; O 76: 3.60 0.03 -3.05; Zn 50: -0.35 -2.27 2.72; Zn 36: 3.20 3.03 0.82; Zn 60: 1.48 1.65 -4.41; Ga 31: 1.65 -3.47 0.81; Ga 24: 0.41 0.11 3.94; Zn 66: 1.83 4.44 -2.42", "electrons": "one more than O²⁻, OH⁻, H⁻ and H₂ need", "spin's_spread": {"r²SCAN": 0.067, "LAK": 0.066, "HSE06": 0.061}, "atom_with_the_most_spin_in_its_sphere": {"r²SCAN": "Ga 29", "LAK": "Ga 29", "HSE06": "Ga 29"}, "nuclei,_which_are_any_H_and_the_atoms_with_the_most_spin_or_contact_density": [{"nucleus": "¹H of atom 161", "neighbours_(and_how_many_O_each_metal_has)": "Ga at 1.73 Å (3 O), Zn at 1.84 Å (3 O); nearest O at 2.63 and 2.65 Å", "spin_in_s,_p_and_d": {"r²SCAN": "0.067 0.001 0.000", "LAK": "0.064 0.001 0.000", "HSE06": "0.065 0.001 0.000"}, "isotropic_coupling_MHz": {"r²SCAN": 267, "LAK": 250, "HSE06": 253}, "principal_values_MHz": {"r²SCAN": [264, 267, 271], "LAK": [247, 250, 254], "HSE06": [250, 253, 257]}}, {"nucleus": "⁶⁹Ga of atom 29", "neighbours": "O at 1.81, 1.82 and 1.90 Å; nearest metal Zn at 2.72 Å", "from_the_defect_Å": 1.73, "in_the_perfect_film": "O at 1.81, 1.81, 1.89 and 1.89 Å; nearest metal Zn at 2.87 Å", "moved_from_there_Å": 0.19, "spin_in_s,_p_and_d": {"r²SCAN": "0.042 0.052 0.012", "LAK": "0.041 0.053 0.012", "HSE06": "0.043 0.055 0.013"}, "isotropic_coupling_MHz": {"r²SCAN": 817, "LAK": 789, "HSE06": 820}, "principal_values_MHz": {"r²SCAN": [777, 779, 894], "LAK": [745, 747, 874], "HSE06": [779, 780, 901]}}, {"nucleus": "¹⁷O of atom 145", "neighbours_(and_how_many_O_each_metal_has)": "Ga at 1.90 Å (3 O), Zn at 1.96 Å (4 O), Zn at 1.97 Å (4 O), Zn at 2.13 Å (3 O)", "from_the_defect_Å": 2.84, "in_the_perfect_film": "Ga at 1.89 Å (4 O), Zn at 1.95 Å (4 O), Zn at 1.97 Å (4 O), Zn at 2.18 Å (4 O)", "moved_from_there_Å": 0.09, "spin_in_s,_p_and_d": {"r²SCAN": "0.012 0.070 0.000", "LAK": "0.011 0.073 0.000", "HSE06": "0.012 0.069 0.000"}, "isotropic_coupling_MHz": {"r²SCAN": -111, "LAK": -108, "HSE06": -111}, "principal_values_MHz": {"r²SCAN": [-97, -97, -139], "LAK": [-95, -95, -135], "HSE06": [-96, -97, -140]}}, {"nucleus": "⁶⁷Zn of atom 56", "neighbours": "O at 1.84, 1.89 and 2.13 Å; nearest metal Ga at 2.72 Å", "from_the_defect_Å": 2.14, "in_the_perfect_film": "O at 1.84, 1.92, 2.03 and 2.18 Å; nearest metal Zn at 2.84 Å", "moved_from_there_Å": 0.16, "spin_in_s,_p_and_d": {"r²SCAN": "0.023 0.036 0.014", "LAK": "0.023 0.038 0.013", "HSE06": "0.025 0.037 0.011"}, "isotropic_coupling_MHz": {"r²SCAN": 103, "LAK": 96, "HSE06": 107}, "principal_values_MHz": {"r²SCAN": [93, 96, 119], "LAK": [86, 89, 114], "HSE06": [97, 100, 123]}}, {"nucleus": "¹⁷O of atom 113", "neighbours_(and_how_many_O_each_metal_has)": "Ga at 1.82 Å (4 O), Ga at 1.89 Å (3 O), Ga at 1.93 Å (5 O)", "from_the_defect_Å": 2.98, "in_the_perfect_film": "Ga at 1.81 Å (4 O), Ga at 1.85 Å (4 O), Ga at 1.93 Å (5 O)", "moved_from_there_Å": 0.17, "spin_in_s,_p_and_d": {"r²SCAN": "0.003 0.039 0.000", "LAK": "0.004 0.041 0.000", "HSE06": "0.004 0.037 0.000"}, "isotropic_coupling_MHz": {"r²SCAN": -30.1, "LAK": -31.9, "HSE06": -29.4}, "principal_values_MHz": {"r²SCAN": [-22.2, -22.3, -45.8], "LAK": [-23.9, -24.3, -47.6], "HSE06": [-21.8, -21.8, -44.7]}}, {"nucleus": "⁶⁷Zn of atom 45", "neighbours": "O at 1.92, 1.94 and 2.04 Å; H at 1.84 Å; nearest metal Ga at 2.89 Å", "from_the_defect_Å": 1.84, "in_the_perfect_film": "O at 1.92, 1.95, 1.98 and 2.46 Å; nearest metal Ga at 2.88 Å", "moved_from_there_Å": 0.2, "spin_in_s,_p_and_d": {"r²SCAN": "0.008 0.013 0.008", "LAK": "0.008 0.013 0.007", "HSE06": "0.009 0.013 0.006"}, "isotropic_coupling_MHz": {"r²SCAN": 37.2, "LAK": 34.6, "HSE06": 37.2}, "principal_values_MHz": {"r²SCAN": [33.5, 34.5, 43.7], "LAK": [31.1, 31.9, 40.9], "HSE06": [33.7, 34.5, 43.2]}}, {"nucleus": "⁶⁷Zn of atom 66", "neighbours": "O at 1.91, 1.96, 2.06 and 2.07 Å; nearest metal Zn at 2.64 Å", "from_the_defect_Å": 4.39, "in_the_perfect_film": "O at 1.91, 1.95, 2.08 and 2.08 Å; nearest metal Zn at 2.64 Å", "moved_from_there_Å": 0.06, "spin_in_s,_p_and_d": {"r²SCAN": "0.007 0.004 0.000", "LAK": "0.006 0.004 0.000", "HSE06": "0.006 0.004 0.000"}, "isotropic_coupling_MHz": {"r²SCAN": 31.0, "LAK": 27.1, "HSE06": 26.6}, "principal_values_MHz": {"r²SCAN": [30.1, 30.3, 32.7], "LAK": [26.3, 26.3, 28.7], "HSE06": [25.7, 25.8, 28.2]}}], "ESR_pattern's_standard_deviation_mT": {"whole": {"r²SCAN": 33.1, "LAK": 32.0, "HSE06": 33.2}, "without_the_nucleus_that_adds_most": {"r²SCAN": 5.2, "LAK": 4.7, "HSE06": 5.0}}, "run_times": ["r²SCAN single point with spin, and hyperfine couplings, in VASP (162 atoms): 1,045 s on 16 vCPUs (Intel Xeon).", "LAK single point with spin, and hyperfine couplings, in VASP (162 atoms): 2,118 s on 16 vCPUs (AMD EPYC).", "HSE06 single point with spin, and hyperfine couplings, in VASP (162 atoms): 3,872 s on 32 vCPUs (AMD EPYC)."]}